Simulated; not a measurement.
{"subject": "Diffusion of one Ru adatom on Ru(0001) with Zn in a quarter of its top layer", "series": ["Adatoms on Ru(0001) with Zn in a quarter of its top layer, in which the adatom changes", "Ru adatoms on Ru(0001), with a solute in a quarter of its top layer, in which the solute changes"], "substrate": "The cell has Ru₆₀Zn₄ and one adatom, in 10.76 × 10.76 Å at 60°, and is 21.9 Å high. It was cut from the hcp crystal (a = 2.691 Å in PBEsol, and r²SCAN+rVV10's c/a of 1.577), with close-packed rows along x, and its lowest 32 atoms are held. The added element's arrangement is a chosen model, p(2×2), and wasn't compared with others, such as mixed, clustered or misfitted ones. The clean slab was relaxed in each semilocal method, also from one random shake, which found nothing lower by over 0.02 eV. No other reconstruction was tried, whatever the real face does.", "method": {"PBEsol": "Plane-wave PAW in the DFT code, with a cutoff of 420 eV (the middle of a smooth one), 3 × 3 k-points centred on Γ, Gaussian smearing of 0.15 eV extrapolated to zero, and a dipole correction. Spin is collinear, with a free moment. Each site and saddle is converged to 0.03 eV/Å on DFT's own forces, and each saddle's DFT curvature along its path is negative or nearly zero, unless a doubt says otherwise. Forces had an SCF tolerance of 1e-6 eV an atom, which is looser than the default. Each energy had the default, and the program's search for lower electronic states. In a magnetic slab that search keeps the order of the slab's moments.", "r²SCAN+rVV10": "Converged in the same way at its own lattice constant (+0.2%), with a cutoff of 450 eV. Its points began at PBEsol's, and it had no search of its own for other sites or paths.", "RPBE": "Converged in the same way at its own lattice constant (+1.6%), with a cutoff of 420 eV. Its points began at PBEsol's, and it had no search of its own for other sites or paths.", "search": "The learned potential PET-MAD-S v1.6.0 and then PET-OMAD-S v1.0.0, corrected to this case's 20 PBEsol points, proposed the structures. From 9 unlike places it found 3 sites and traced 2 paths between sites, and 1 exchange with one surface atom, of which DFT followed the lowest if it came within about 0.6 eV of the hops. Every energy here is DFT's, but which sites a saddle joins, and the stability of each point in other directions, rest on that corrected potential. An exchange that DFT didn't follow can still end far below the adatom's lowest site.", "left_out": "The energies have no zero-point or thermal part, and no spin–orbit coupling. The cell is neutral, and the surface has no defects but those named."}, "known_errors": ["No measurement on a strained, capped, alloyed or partly covered metal was compared. Against 87 measured barriers on flat faces, mostly of metals, r²SCAN+rVV10's median error is 26% (0.08 eV), more often too high than too low, which misses our mark of 20%. Between cases that share an adatom or a substrate and differ by over 0.1 eV, it has the right order in 169 of 186 pairs, with a mean error of 47% of the mean difference. The measurements have errors too, and those of different laboratories sometimes differ severalfold. On the 67 that all three have, the median errors are 25% in r²SCAN+rVV10, 26% in PBEsol and 19% in RPBE.", "Against 26 measured adsorption energies of metal atoms, nearly all on metals, r²SCAN+rVV10's median error is 26% (0.53 eV; always guessing the measured median gives 15%), and it binds too strongly in 21. That misses our mark of 10%.", "A harder search from other starts, begun on another potential, was made for 24 random cases of this sort. It changed none of 31 barriers by over 0.03 eV, and 2 more had a value in only one of the searches. Rearranged structures are only met by chance, and it met one over 0.1 eV below the usual search's lowest in 1 of those cases. In one its lowest site was 1.6 eV (20%) higher.", "In 15 random cases on flat metals, two more layers with a finer k-mesh and more vacuum changed barriers by a mean of 0.01 eV (2% of their mean size) and at most 0.03 eV, and adsorption energies by a mean of 0.04 eV (1% or less of their mean size) and at most 0.14 eV. In 1 case the larger cell gave no barrier. In one more the two cells' lowest sites were unlike structures, 2.8 eV apart.", "In 11 random cases on flat metals, a wider cell changed barriers by a mean of 0.01 eV (3% of their mean size) and at most 0.07 eV, and adsorption energies by a mean of 0.04 eV (1% of their mean size) and at most 0.11 eV. In one more the two cells' lowest sites were unlike structures, 1.1 eV apart."], "meanings": "An adsorption energy is from the clean slab and the free atom, and is negative where the atom binds. A barrier for hopping is the highest saddle on the lowest route that was found from the adatom's lowest site to a copy of it, less that site's energy. A structure counts as rearranged, and not as a site, if an atom of the slab has left its place, or if the adatom lies over 2 Å below where it would touch the slab from above (by covalent radii).", "doubts": ["Some of these results are doubtful; see the notes after them."], "energies_eV": {"barrier for hopping, in the easiest direction": {"PBEsol": 1.384, "r²SCAN+rVV10": 1.043, "RPBE": 1.299}, "adsorption energy": {"PBEsol": -6.508, "r²SCAN+rVV10": -5.35, "RPBE": -5.051}}, "agreement_between_methods": ["The barrier for hopping spans 0.341 eV among these 3 methods, or 27% of their mean size.", "The adsorption energy spans 1.457 eV among these 3 methods, or 26% of their mean size.", "They agree on the sign of each energy that more than one of them gives."], "rates_per_second": {"about": "At 25, 100, 250 and 400 °C, for crossing one copy of that saddle from the site that its barrier counts from, by transition-state theory with no tunnelling or recrossing. Every method takes PBEsol's prefactors, which treat the adatom alone, on a held slab, as a quantum harmonic oscillator. The prefactors haven't been checked against measurements, and an error of 0.1 eV in a barrier changes a rate 49-fold at 25 °C and 5.6-fold at 400 °C.", "hopping, in the easiest direction": {"prefactor": "3.5e12, 3.5e12, 3.5e12, 3.5e12 (from vibrations of 3.9, 3.9 and 6.5 THz at the site, and 4.3 and 6.7 THz across the saddle)", "PBEsol": "1.4e-11, 7.2e-7, 1.6e-1, 1.5e2", "r²SCAN+rVV10": "8.3e-6, 2.9e-2, 3.2e2, 5.5e4", "RPBE": "3.9e-10, 1.0e-5, 1.1e0, 6.6e2", "fastest_over_slowest": "5.8e5, 4.0e4, 1.9e3, 3.6e2"}}, "routes_in_PBEsol": {"barrier for hopping, in the easiest direction": "Routes of this height span the whole plane. On the corrected potential one of them has 2 moves, of 2.8 and 2.8 Å, and advances by (-2.7, 4.7) Å."}, "sites_and_saddles_in_PBEsol": {"lowest site": {"place": "an hcp hollow (above an atom of the second layer)", "nearest_neighbours_A": "3 Ru at 2.35", "height_over_the_clean_slab's_outermost_atom_A": 1.38, "most_displaced_atom_of_the_slab": "Ru, by 0.21 Å", "adatom's_Bader_charge_e": -0.07, "adatom's_Hirshfeld_moment_muB": 0.0, "change_in_the_work_function_eV": -0.36, "atoms_around_the_adatom_A": "Ru 0.00 0.00 0.00; Ru 0.00 1.75 -1.56; Ru -1.52 -0.88 -1.56; Ru 1.52 -0.88 -1.56; Zn 0.00 -3.13 -1.35; Zn -2.71 1.56 -1.35; Zn 2.71 1.56 -1.35; Ru 0.00 0.00 -3.67"}, "saddle of the hop": {"energy_over_the_lowest_site_eV": 1.384, "place": "0.2 Å from a bridge", "nearest_neighbours_A": "1 Ru at 2.19, 1 Zn at 2.41", "height_over_the_clean_slab's_outermost_atom_A": 1.51, "most_displaced_atom_of_the_slab": "Zn, by 0.28 Å", "adatom's_Bader_charge_e": -0.09, "adatom's_Hirshfeld_moment_muB": 0.0, "change_in_the_work_function_eV": -0.38, "adatom's_rough_share_of_the_motion_along_the_path": 0.88, "atoms_around_the_adatom_A": "Ru 0.00 0.00 0.00; Ru -0.79 1.07 -1.75; Zn 0.75 -1.65 -1.59; Ru 1.93 0.81 -1.65; Ru -1.95 -1.42 -1.69; Ru 0.65 3.28 -1.75; Ru -0.70 -0.64 -3.81; Ru -3.42 0.98 -1.74; Ru 3.41 -1.41 -1.75; Zn -2.04 3.28 -1.47"}, "other site 1": {"energy_over_the_lowest_site_eV": 0.406, "place": "an fcc hollow (above no atom of the second layer)", "nearest_neighbours_A": "3 Ru at 2.32", "height_over_the_clean_slab's_outermost_atom_A": 1.36, "most_displaced_atom_of_the_slab": "Ru, by 0.29 Å", "adatom's_Bader_charge_e": -0.08, "adatom's_Hirshfeld_moment_muB": 0.0, "change_in_the_work_function_eV": -0.29, "atoms_around_the_adatom_A": "Ru 0.00 0.00 0.00; Ru -1.56 0.90 -1.46; Ru 0.00 -1.80 -1.46; Ru 1.56 0.90 -1.46; Zn 2.70 -1.56 -1.32; Zn -2.70 -1.56 -1.32; Zn 0.00 3.12 -1.32; Ru -1.34 -0.77 -3.65; Ru 1.34 -0.77 -3.65; Ru 0.00 1.55 -3.65"}, "other site 2": {"energy_over_the_lowest_site_eV": 0.724, "place": "a bridge", "nearest_neighbours_A": "2 Ru at 2.31", "height_over_the_clean_slab's_outermost_atom_A": 1.52, "most_displaced_atom_of_the_slab": "Ru, by 0.23 Å", "adatom's_Bader_charge_e": -0.09, "adatom's_Hirshfeld_moment_muB": 0.0, "change_in_the_work_function_eV": -0.4, "atoms_around_the_adatom_A": "Ru 0.00 0.00 0.00; Ru -0.88 -1.28 -1.71; Ru 0.67 1.40 -1.71; Zn 1.94 -1.12 -1.49; Ru -1.95 1.13 -1.71; Ru 0.65 -0.38 -3.83; Zn -0.79 3.58 -1.50; Zn -3.49 -1.11 -1.50; Ru 3.41 1.15 -1.78; Ru 0.71 -3.53 -1.78"}}, "clean_surface": {"work_function_eV": {"PBEsol": 5.0, "r²SCAN+rVV10": 4.96, "RPBE": 4.68}, "top_layer's_d_band_centre_from_the_Fermi_level_eV": {"PBEsol": {"Ru": -1.44, "Zn": -6.53}}, "largest_Hirshfeld_moment_of_an_atom_muB": {"PBEsol": 0.0, "r²SCAN+rVV10": 0.6, "RPBE": 0.0}}, "free_atom": {"moment_muB": {"PBEsol": 4.0, "r²SCAN+rVV10": 4.0, "RPBE": 4.0}}, "notes_on_the_results": {"doubts": ["The clean slab is magnetic in r²SCAN+rVV10 (up to 0.60 μB on an atom), but not in PBEsol and RPBE. That magnetism may be an error of the functional, which its values then carry."]}, "run_times": ["r²SCAN+rVV10 relaxation of a bulk metal in the DFT code (2 atoms): 12 s on 8 vCPUs (AMD EPYC).", "r²SCAN+rVV10 relaxation of a clean slab (64 atoms): 942 s on 16 vCPUs (AMD EPYC).", "PBEsol relaxation of a bulk metal in the DFT code (2 atoms): 8 s on 8 vCPUs (AMD EPYC).", "PBEsol relaxation of a clean slab, 2 runs (64 atoms): 66 to 272 s each on 16 vCPUs (AMD EPYC).", "search for sites and paths on the learned potential PET-MAD-S v1.6.0 (65 atoms): 203 s on 8 vCPUs (AMD EPYC).", "PBEsol single points that steer the search in the DFT code, 4 runs (65 atoms): 99 to 265 s each on 16 vCPUs (AMD EPYC).", "search for sites and paths on the learned potential PET-OMAD-S v1.0.0, corrected to the DFT points so far, 3 runs (65 atoms): 78 to 182 s each on 8 vCPUs (AMD EPYC).", "PBEsol points that settle a minimum, and its search for lower states, in the DFT code, 3 runs (65 atoms): 335 to 1,052 s each on 16 vCPUs (AMD EPYC).", "PBEsol points that settle a saddle, and its search for lower states, in the DFT code (65 atoms): 816 s on 16 vCPUs (AMD EPYC).", "PBEsol single point of a clean slab, with the search for lower states, in the DFT code (64 atoms): 240 s on 16 vCPUs (AMD EPYC).", "PBEsol states of a free atom in the DFT code (1 atoms): 14 s on 8 vCPUs (AMD EPYC).", "PBEsol single points for the adatom's vibrations in the DFT code, 2 runs (65 atoms): 184 to 203 s each on 16 vCPUs (AMD EPYC).", "r²SCAN+rVV10 single point of a clean slab, with the search for lower states, in the DFT code (64 atoms): 481 s on 16 vCPUs (AMD EPYC).", "r²SCAN+rVV10 states of a free atom in the DFT code (1 atoms): 40 s on 8 vCPUs (AMD EPYC).", "r²SCAN+rVV10 points that settle a minimum, and its search for lower states, in the DFT code (65 atoms): 5,253 s on 16 vCPUs (AMD EPYC).", "r²SCAN+rVV10 points that settle a saddle, and its search for lower states, in the DFT code (65 atoms): 936 s on 16 vCPUs (AMD EPYC).", "RPBE relaxation of a bulk metal in the DFT code (2 atoms): 8 s on 8 vCPUs (AMD EPYC).", "RPBE relaxation of a clean slab, 2 runs (64 atoms): 70 to 357 s each on 16 vCPUs (AMD EPYC, Intel Xeon).", "RPBE single point of a clean slab, with the search for lower states, in the DFT code (64 atoms): 318 s on 16 vCPUs (AMD EPYC).", "RPBE states of a free atom in the DFT code (1 atoms): 16 s on 8 vCPUs (AMD EPYC).", "RPBE points that settle a minimum, and its search for lower states, in the DFT code (65 atoms): 318 s on 16 vCPUs (AMD EPYC).", "RPBE points that settle a saddle, and its search for lower states, in the DFT code (65 atoms): 485 s on 16 vCPUs (AMD EPYC)."]}